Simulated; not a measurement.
{"formula": "Ba3CoMn2O9", "space_group": "C2/m", "property": "band gap and magnetic moments under pressure", "method": {"name": "r²SCAN+U (U = 2.3 eV on Co and 1.7 eV on Mn), from cells of slightly less and more volume with the shape and atoms relaxed, at 0 K", "program": "dft", "known_error": "In our tests of r²SCAN on nine mostly stiff crystals without moments, the gap's dE/d ln V was on average 1.0 eV from the measured one and its dE/dP 7 meV per GPa, though a soft crystal's error per GPa can be many times that, and those tests say nothing of a magnet's slopes."}, "notes": ["The remaining notes are on the crystal's structure and ground state.", "In our tests on oxides, the gap in r²SCAN with a U missed measured ones by 0.5 eV on average, and was about as often too wide as too narrow.", "r²SCAN+U can choose the wrong magnetic order, or give one to a crystal that really has none.", "With a U, an order of the d orbitals can distort a crystal far more than it really does."], "structure": {"cell": {"a": 9.809, "b": 5.651, "c": 7.68, "beta": 114.92}, "sites": [["Ba", "2a", 0, 0, 0], ["Ba", "4i", 0.2188, 0, 0.6539], ["Co", "2d", 0, 0.5, 0.5], ["Mn", "4i", 0.38, 0, 0.1443], ["O", "2b", 0, 0.5, 0], ["O", "4e", 0.25, 0.25, 0], ["O", "4i", 0.2937, 0, 0.3241], ["O", "8j", 0.0142, 0.2816, 0.3272]], "relaxed_in": "r²SCAN+U (U = 2.3 eV on Co and 1.7 eV on Mn)", "starting_structure": "a guess, made by putting other elements into another crystal's structure, and relaxing or resizing it with learned potentials"}, "values": {"gap_slope_with_pressure_meV_per_GPa": -18.4, "gap_slope_with_log_volume_eV": 2.21, "least_direct_gap_slope_with_log_volume_eV": 1.85, "log_moment_slope_with_log_volume": 0.51, "hydrostatic_bulk_modulus_GPa": 120}, "ground_state": {"method": "r²SCAN+U", "program": "dft", "energy_above_hull_meV_per_atom": 0, "band_gap_eV": 1.48, "magnetic_order": "antiferromagnetic"}, "notes_on_the_results": {"notes": ["With 2% less and more volume (steps of 0.02 in ln V), and the shape and atoms relaxed, in the same magnetic order, the pressure changes by +2.52 and −2.27 GPa, which is a bulk modulus of 120 GPa. Each 1% of volume changes a by 0.35%, b by 0.36% and c by 0.31%, and the angles too.", "The r²SCAN+U gap changes by −46 meV when squeezed and by +42 meV when stretched, so dE/d ln V is 2.21 eV and dE/dP is −18.4 meV per GPa.", "The least direct gap changes by −39 meV when squeezed and by +35 meV when stretched, so its dE/d ln V is 1.85 eV and its dE/dP is −15.4 meV per GPa.", "The integral of the spin density's size, which is 0.51 μB per atom, changes by −1.02% when squeezed and by +1.04% when stretched, so d ln m/d ln V is 0.51.", "The remaining notes are on the crystal's structure and ground state.", "The crystal's structure is within 0.1 Å of space group R-3m.", "The crystal's relaxation began in space group R-3m with 15 atoms in the primitive cell, and didn't keep that symmetry."]}, "run_times": {"this_property": ["r²SCAN+U relaxation in a fixed cell, 7 runs (30 atoms, 120 k-points, spin-polarised): from 55 s (1 step) to 3.2 min (6 steps) on 16 vCPUs (AMD EPYC), summing to 16 min.", "r²SCAN+U single point with band energies, 3 runs (30 atoms, 120 k-points, bands at 33 k-points, spin-polarised): 48 to 53 s each on 16 vCPUs (AMD EPYC), summing to 2.5 min.", "Together these used 5.0 vCPU-hours."]}}